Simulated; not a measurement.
{"formula": "Y4Bi2AsSe", "space_group": "P2/m", "property": "Bader charges", "method": {"name": "r²SCAN+rVV10, with Bader's analysis of the density", "program": "our DFT code", "known_error": "In our tests on over 100 crystals, our DFT code's and VASP's mean charges of an element differed by 0.01 e in the median, and by about 0.3 e at most, in perchlorates, where our DFT code's match a calculation with all the electrons."}, "notes": ["A Bader charge is not an oxidation state: in a salt it's usually smaller, and in an alloy it also counts how the atoms share the space.", "Our own script averages the atoms' charges, and gives any maximum of the density on a bond between two like atoms of a non-metal or metalloid to those atoms.", "Electrons between the atoms, as in an electride, count as an atom's unless the density has a maximum there.", "The values leave out spin–orbit coupling."], "structure": {"cell": {"a": 7.374, "b": 4.256, "c": 7.417, "beta": 109.38}, "sites": [["Y", "2m", 0.2386, 0, 0.73], ["Y", "2n", 0.2499, 0.5, 0.2669], ["Bi", "1a", 0, 0, 0], ["Bi", "1e", 0.5, 0.5, 0], ["As", "1f", 0, 0.5, 0.5], ["Se", "1g", 0.5, 0, 0.5]], "relaxed_in": "r²SCAN+rVV10", "starting_structure": "a calculated one from the Alexandria database"}, "values": {"mean_charges_e": {"Y": 1.73, "Bi": -1.7, "As": -1.95, "Se": -1.56}, "mean_basin_volumes_Å3": {"Y": 16.6, "Bi": 42.0, "As": 35.4, "Se": 33.7}}, "ground_state": {"method": "r²SCAN+rVV10", "program": "our DFT code", "energy_above_hull_meV_per_atom": 42, "magnetic_order": "none"}, "run_times": {"this_property": ["Our DFT code, r²SCAN+rVV10 single point with Bader charges (8 atoms, 384 k-points): 17 s on 16 vCPUs (AMD EPYC)."]}}